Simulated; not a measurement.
{"formula": "SrCaLaBiO6", "space_group": "P-4n2", "property": "electric field gradients and quadrupole couplings", "method": {"name": "r²SCAN", "program": "dft", "known_error": "In our tests on 74 crystals, 83 quadrupole couplings of various elements lay typically 10% from the measured ones, and within 25% four times in five, though small ones can be far off."}, "notes": ["The gradients are for atoms at rest. Vzz is the tensor's principal value of largest size. A coupling is the size of eQVzz/h, for the isotope's tabulated quadrupole moment Q (Stone, IAEA, INDC(NDS)-0833, 2021, and for Bi arXiv:2503.19488). A site's number counts its element's sites in the structure's order. The gradients are calculated with harder PAW data than usual, which can change the gradients at elements other than Bi by about a tenth.", "Spin–orbit coupling is left out, which can move the gradients at and beside Bi. In our tests it moved some heavy elements' by next to nothing, and Bi's in Bi₂Se₃ by over half.", "The remaining notes are on the crystal's structure and ground state.", "The gap in r²SCAN is typically 20 to 30% too narrow, by our tests."], "caution": "Some of these results are doubtful; see the notes after them.", "structure": {"cell": {"a": 5.896, "c": 8.542}, "sites": [["Sr", "2c", 0, 0.5, 0.25], ["Ca", "2a", 0, 0, 0], ["La", "2d", 0, 0.5, 0.75], ["Bi", "2b", 0, 0, 0.5], ["O", "4e", 0, 0, 0.2578], ["O", "8i", 0.1598, 0.3159, 0.5117]], "relaxed_in": "r²SCAN", "starting_structure": "a calculated one from the Alexandria database"}, "values": {"sites": {"Sr": {"Vzz_1e21_V_per_m2": 9.17, "asymmetry": 0.92, "isotope": "87Sr", "quadrupole_coupling_size_MHz": 67.6, "highest_NQR_line_MHz": 10.5}, "Ca": {"Vzz_1e21_V_per_m2": -1.09, "asymmetry": 0.0, "isotope": "43Ca", "quadrupole_coupling_size_MHz": 1.07, "highest_NQR_line_MHz": 0.23}, "La": {"Vzz_1e21_V_per_m2": 31.9, "asymmetry": 0.65, "isotope": "139La", "quadrupole_coupling_size_MHz": 159, "highest_NQR_line_MHz": 32.5}, "Bi": {"Vzz_1e21_V_per_m2": -4.98, "asymmetry": 0.0, "Vzz_axis": "along c (towards a neighbouring O)", "isotope": "209Bi", "quadrupole_coupling_size_MHz": 50.8, "highest_NQR_line_MHz": 8.46}, "O1": {"Vzz_1e21_V_per_m2": 5.55, "asymmetry": 0.47, "isotope": "17O", "quadrupole_coupling_size_MHz": 3.44, "highest_NQR_line_MHz": 0.991}, "O2": {"Vzz_1e21_V_per_m2": 7.79, "asymmetry": 0.32, "isotope": "17O", "quadrupole_coupling_size_MHz": 4.82, "highest_NQR_line_MHz": 1.42}}}, "ground_state": {"method": "r²SCAN", "program": "dft", "energy_above_hull_meV_per_atom": 88, "magnetic_order": "none"}, "notes_on_the_results": {"notes": ["By Löwdin's projections, Bi's p orbital along the axis of Vzz holds 0.58 electrons, and the two across it 0.58 each on average. These counts move charge from anions to cations, so they compare only between sites with like neighbours, and to about 0.03 electron. In our tests an imbalance of under 0.2 electron followed the gradient poorly.", "Where the asymmetry is near 1, Vzz's sign and axis say little.", "The remaining notes are on the crystal's structure and ground state.", "The crystal lies 88 meV per atom above another structure of this formula, one from the Materials Project in space group Pc."]}, "run_times": {"this_property": ["r²SCAN single point with electric field gradients (20 atoms, 150 k-points, 800 eV cutoff): 1.8 min on 4 vCPUs (Intel Xeon).", "r²SCAN single point (20 atoms, 150 k-points): 28 s on 4 vCPUs (AMD EPYC).", "Together these used 8.9 vCPU-minutes."]}}